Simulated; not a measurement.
{"material": "amorphous In₇₁Hf₂₉ oxide", "family": "amorphous oxide semiconductors", "design": {"base": "In", "second": "Hf", "second_percent": 29, "third": null, "third_percent": 0, "fourth": null, "fourth_percent": 0}, "nominal_atomic_percent": {"Hf": 10.96, "In": 26.84, "O": 62.19}, "method": "One cell of this glass, which learned potentials quenched from the melt and DFT then relaxed. One cell's values scatter about the glass's. Springs kept the hot anions from pairing. So fast a quench leaves more disorder than a real glass has, and the composition may really crystallise or unmix. VASP then calculated the cells in r²SCAN+rVV10 at one k-point, without spin. A cell counts as relaxed if no force is over 0.15 eV/Å. A learned potential proposes how the ions follow a strain or a field, and directions in which it slides are pinned. That can leave one cell's modulus a fifth too high. The moduli are Voigt's averages, an upper bound. Neighbours are counted within 1.32 times the cation's usual distance to its three nearest anions, and their means are over the cations. The mean bond length averages each kind of bond's median. The formation energy is from the elements' crystals and molecules, whose runs had their own cutoff and k-meshes, with no correction. The electrons' responses are plain r²SCAN's. ε∞ is from our DFT code, by perturbation theory on a 3×3×3 mesh, with the cells as VASP had relaxed them. The ions' part of κ is VASP's, with Born charges from a finite field at one k-point. The spectrum is VASP's, of independent electrons on a 3×3×3 mesh, with the empty bands raised by HSE06's shift. Tauc's line is fitted where α is 30,000 to 200,000 per cm, and no gap is given where it ends well below the cells' lowest transitions. The index is at 633 nm, from our DFT code's ε∞, with that spectrum's dispersion.", "check_against_measurements": {"summary": "Against measurements on dense films and bulk glasses of oxides and oxynitrides, this method's mean error, and its root-mean-square error in a change, were: density 1% low and 5% (45 cases); Young's modulus 18% low and 21% (29 cases); index 1% high and 3% (34 cases); dielectric constant κ 3% low and 37% (76 cases); Tauc gap 13% low and 23% (31 cases, and 1 with no value). Over amorphous materials of all sorts, they were 1% high and 2% for 50 bond lengths, and 1% high and 13% for 53 coordination numbers. No formation energy or thermal conductivity was compared. Those cases had ε∞ from VASP's finite field at one k-point, so the index and κ with our DFT code's ε∞ haven't been compared with measurements.", "properties": {"density": {"bar": "met", "least_change_taken_as_resolved": "12%"}, "Young's modulus": {"bar": "missed, with an error in a change of 21% (23% among films), against a bar of 11% and 64% for predicting no change", "least_change_taken_as_resolved": "26%"}, "refractive index": {"bar": "missed, with an error in a change of 4.1% among films, against a bar of 3.5% and 19% for predicting no change", "least_change_taken_as_resolved": "7%"}, "dielectric constant κ": {"bar": "missed, with an error in a change of 37% (45% among films), against a bar of 15% and 90% for predicting no change", "least_change_taken_as_resolved": "57%"}, "mean bond length": {"bar": "missed, with an error in a change of 2.7% among films, against a bar of 2% and 22% for predicting no change", "least_change_taken_as_resolved": "4%"}, "mean coordination number": {"bar": "missed, with an error in a change of 13% (15% among films), against a bar of 10% and 69% for predicting no change", "least_change_taken_as_resolved": "17%"}}}, "atoms_in_the_cell": {"Hf": 11, "In": 26, "O": 61}, "density_g_per_cm3": 7.697, "youngs_modulus_gpa": 102.188, "mean_coordination": 5.973, "mean_bond_length_angstrom": 2.144, "formation_energy_ev_per_atom": -2.405, "static_dielectric_constant": 19.221, "refractive_index": 2.134, "bulk_modulus_gpa": 100.023, "shear_modulus_gpa": 38.425, "electronic_dielectric_constant": 4.369, "hse06_gap_between_levels_at_gamma_ev": 2.912, "failures": [], "structure_from_the_learned_potential": {"cubic_cell_side_angstrom": 10.88, "positions_angstrom": {"Hf": [[10.229, 3.909, 5.472], [3.654, 3.096, 0.422], [8.122, 7.236, 8.09], [9.018, 9.592, 2.504], [5.401, 7.515, 5.888], [5.658, 4.645, 3.056], [3.013, 0.751, 9.228], [7.26, 7.403, 0.538], [2.026, 3.237, 7.735], [8.392, 4.037, 9.398], [10.852, 5.942, 8.378]], "In": [[10.223, 1.356, 2.789], [8.382, 10.455, 10.154], [2.317, 5.609, 5.087], [5.096, 9.139, 9.518], [0.049, 8.436, 10.598], [10.334, 0.863, 8.173], [0.305, 7.139, 2.674], [8.254, 10.241, 6.036], [2.546, 6.083, 10.41], [6.665, 1.449, 8.287], [5.437, 9.609, 2.544], [2.72, 9.294, 4.194], [6.905, 1.857, 1.279], [1.232, 0.888, 5.56], [5.371, 5.376, 9.055], [7.153, 1.757, 4.425], [8.609, 4.639, 1.862], [7.165, 4.489, 6.182], [4.452, 10.799, 6.41], [3.799, 2.65, 4.37], [2.269, 0.376, 1.915], [1.294, 3.783, 2.586], [0.092, 2.768, 10.724], [2.826, 8.131, 7.821], [8.093, 7.036, 4.124], [0.152, 8.6, 5.79]], "O": [[5.647, 8.578, 0.635], [0.577, 5.114, 6.551], [0.566, 5.184, 3.851], [4.913, 0.365, 8.468], [3.357, 9.576, 2.249], [8.263, 0.126, 8.001], [1.854, 3.986, 0.581], [0.247, 2.478, 6.869], [7.245, 5.979, 9.858], [1.241, 7.448, 8.986], [3.433, 0.621, 4.749], [8.777, 5.244, 4.888], [1.211, 6.933, 0.802], [3.584, 2.833, 9.181], [5.709, 3.37, 4.859], [10.427, 10.587, 6.363], [9.242, 2.203, 9.404], [8.717, 0.53, 1.524], [2.643, 1.159, 7.195], [7.141, 8.596, 9.293], [0.586, 1.16, 1.12], [9.966, 7.5, 7.124], [7.276, 8.544, 2.828], [2.798, 2.359, 2.552], [6.183, 6.101, 4.576], [6.633, 3.556, 8.214], [1.815, 4.921, 8.772], [3.002, 9.643, 9.399], [8.587, 8.878, 0.625], [6.669, 5.886, 1.845], [6.433, 0.639, 6.094], [4.827, 8.915, 7.292], [1.521, 7.568, 4.344], [6.316, 6.166, 7.306], [7.465, 3.301, 2.98], [10.847, 9.078, 1.791], [3.656, 4.817, 3.496], [10.385, 10.21, 9.653], [2.808, 3.65, 5.919], [10.271, 4.619, 9.877], [5.202, 3.193, 1.684], [4.823, 8.91, 4.529], [4.11, 7.105, 9.239], [9.516, 7.167, 9.594], [9.174, 6.586, 2.147], [10.225, 3.357, 1.797], [1.014, 10.758, 3.728], [6.73, 0.794, 10.362], [2.079, 9.402, 6.261], [8.704, 0.222, 4.108], [6.049, 0.697, 2.849], [4.309, 4.952, 10.74], [8.843, 5.224, 7.719], [7.7, 3.593, 0.304], [3.5, 1.055, 0.274], [0.282, 2.526, 4.254], [1.178, 1.789, 9.204], [3.574, 6.734, 6.274], [8.476, 2.828, 5.843], [7.458, 8.262, 6.166], [9.67, 8.443, 4.192]]}}, "structure_relaxed_by_dft": {"cubic_cell_side_angstrom": 10.853, "positions_angstrom": {"Hf": [[10.21, 3.934, 5.463], [3.645, 3.061, 0.438], [8.088, 7.225, 8.062], [9.019, 9.591, 2.51], [5.38, 7.487, 5.881], [5.626, 4.655, 3.04], [2.993, 0.722, 9.205], [7.34, 7.36, 0.521], [2.062, 3.22, 7.72], [8.353, 4.023, 9.378], [10.818, 5.928, 8.364]], "In": [[10.199, 1.394, 2.785], [8.388, 10.475, 10.126], [2.298, 5.603, 5.073], [5.094, 9.093, 9.526], [0.047, 8.425, 10.572], [10.313, 0.885, 8.136], [0.287, 7.131, 2.673], [8.239, 10.21, 6.024], [2.537, 6.04, 10.404], [6.626, 1.434, 8.257], [5.439, 9.574, 2.521], [2.722, 9.274, 4.181], [6.882, 1.849, 1.282], [1.226, 0.907, 5.532], [5.349, 5.344, 9.041], [7.135, 1.753, 4.418], [8.597, 4.632, 1.89], [7.135, 4.469, 6.157], [4.434, 10.745, 6.396], [3.788, 2.614, 4.325], [2.218, 0.324, 1.875], [1.326, 3.819, 2.579], [0.086, 2.772, 10.7], [2.818, 8.087, 7.819], [8.06, 7.036, 4.12], [0.166, 8.579, 5.788]], "O": [[5.69, 8.526, 0.643], [0.569, 5.19, 6.506], [0.521, 5.189, 3.838], [4.881, 0.349, 8.447], [3.358, 9.534, 2.228], [8.243, 0.127, 7.974], [1.853, 3.974, 0.562], [0.242, 2.531, 6.875], [7.233, 5.938, 9.816], [1.218, 7.432, 8.974], [3.422, 0.594, 4.728], [8.741, 5.235, 4.842], [1.198, 6.886, 0.815], [3.602, 2.813, 9.145], [5.67, 3.368, 4.846], [10.415, 10.572, 6.338], [9.2, 2.178, 9.392], [8.693, 0.557, 1.53], [2.626, 1.15, 7.169], [7.141, 8.572, 9.27], [0.554, 1.148, 1.095], [9.925, 7.52, 7.14], [7.286, 8.553, 2.848], [2.769, 2.323, 2.517], [6.149, 6.078, 4.559], [6.61, 3.539, 8.191], [1.808, 4.911, 8.739], [2.986, 9.593, 9.395], [8.585, 8.915, 0.626], [6.642, 5.881, 1.832], [6.407, 0.63, 6.075], [4.831, 8.873, 7.295], [1.533, 7.551, 4.33], [6.303, 6.149, 7.291], [7.433, 3.312, 2.992], [0.006, 9.078, 1.782], [3.597, 4.81, 3.444], [10.389, 10.198, 9.603], [2.776, 3.622, 5.87], [10.235, 4.606, 9.853], [5.176, 3.161, 1.712], [4.817, 8.871, 4.51], [4.098, 7.066, 9.234], [9.456, 7.146, 9.617], [9.116, 6.614, 2.067], [10.222, 3.374, 1.81], [0.996, 10.727, 3.712], [6.694, 0.791, 10.335], [2.098, 9.369, 6.26], [8.696, 0.223, 4.102], [6.028, 0.696, 2.857], [4.305, 4.912, 10.742], [8.838, 5.201, 7.686], [7.697, 3.579, 0.324], [3.491, 1.025, 0.267], [0.298, 2.542, 4.26], [1.186, 1.801, 9.178], [3.567, 6.69, 6.279], [8.459, 2.823, 5.827], [7.441, 8.23, 6.14], [9.68, 8.402, 4.175]]}}, "run_times": ["r²SCAN response to a field in our DFT code, 4 runs (98 to 103 atoms): 32 to 38 s each on one H100."]}